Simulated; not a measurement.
{"formula": "AgBiP2Se6", "space_group": "R-3", "property": "relaxed structure and ground state", "method": {"name": "r²SCAN", "program": "ABINIT 10.8.3", "in_general": "The crystal is relaxed with density functional theory in ABINIT, a plane-wave PAW code, using r²SCAN, a meta-GGA functional, with spin. DFT starts from a learned potential's guess (PET-MAD or PET-OMat) where that lies near the starting structure, and from the starting structure too where the guess goes far. A few collinear magnetic orders are tried wherever a moment survives, and the relaxation keeps the starting symmetry unless such an order lowers it. All this is at 0 K, for perfectly ordered crystals, without zero-point energy, spin–orbit coupling, a Hubbard U or long-range dispersion forces. ABINIT's PAW files are the JTH set, which was made with PBE.", "caveats": ["Spin–orbit coupling, which is left out, may narrow or close this gap. In our tests on 266 insulators with bismuth, pooled over methods from PBE and r²SCAN to hybrids and G₀W₀, it took 0.45 eV off the gap in the median, and up to 1.7."]}, "values": {"volume_Å3_per_atom": 27.12, "density_g_per_cm3": 5.22, "formation_energy_eV_per_atom": -0.242, "band_gap_eV": 1.68, "least_direct_gap_eV": 1.8, "magnetic_order": "none"}, "structure": {"cell": {"a": 6.708, "c": 41.757}, "sites": [["Ag", "6c", 0, 0, 0.0913], ["Bi", "6c", 0, 0, 0.4134], ["P", "6c", 0, 0, 0.2233], ["P", "6c", 0, 0, 0.2777], ["Se", "18f", -0.0039, 0.3684, 0.6258], ["Se", "18f", 0.0148, 0.6516, 0.8735]], "relaxed_in": "r²SCAN", "starting_structure": "a measured one from the Crystallography Open Database", "before_relaxation": {"space_group": "R-3", "cell": {"a": 6.652, "c": 39.615}, "sites": [["Ag", "6c", 0, 0, 0.0944], ["Bi", "6c", 0, 0, 0.412], ["P", "6c", 0, 0, 0.2221], ["P", "6c", 0, 0, 0.279], ["Se", "18f", 0.0012, 0.3761, 0.6278], ["Se", "18f", 0.0098, 0.6437, 0.8712]]}}, "measured": ["Measured at an unlisted temperature: a = 6.652 Å and c = 39.615 Å (Gave et al., Inorganic Chemistry, 2005; COD 4327327). The relaxed volume is 7.2% larger. In the measured cell, the relaxed fractional coordinates put every atom within 0.13 Å of its measured place."], "notes_on_the_results": {"notes": ["Relaxed AgBiP₂Se₆: space group R-3, 20 atoms in the primitive cell, 27.12 Å³ per atom, 5.22 g/cm³", "Neighbours: Ag has 6 Se (3 at 2.80 and 3 at 3.00 Å) [AgSe₆ octahedron, angles 76 to 98°]. Bi has 6 Se (3 at 2.96 and 3 at 2.97 Å) [BiSe₆ octahedron, angles 82 to 95°]. P1 has 3 Se at 2.20 Å and 1 P at 2.27 Å. P2 has 3 Se at 2.19 Å and 1 P at 2.27 Å. Se1 has 1 P at 2.19 Å, 1 Bi at 2.97 Å and 1 Ag at 3.00 Å. Se2 has 1 P at 2.20 Å, 1 Ag at 2.80 Å and 1 Bi at 2.96 Å. The shortest Ag–Bi distance is 3.90 Å.", "The strongest bonds, judged by their lengths, form layers, and the shortest contact between those is Se–Se at 4.03 Å.", "DFT ends in this structure both from the starting structure and from a learned potential's guess.", "Formation energy: −0.242 eV per atom, from fcc Ag (space group Fm-3m), rhombohedral Bi (space group R-3m), black P (space group Cmce; measured enthalpies usually start from red P or else from white P, which lies higher) and trigonal Se (space group P3_121).", "Magnetism: no moments survive from a start with parallel spins.", "Band gap (r²SCAN): 1.68 eV, indirect, from a point near k = (0.18, 0.14, 0.33) to Γ. The least direct gap is 1.80 eV, at Γ. Spin–orbit coupling, which is left out, may narrow or close this gap. In our tests on 266 insulators with bismuth, pooled over methods from PBE and r²SCAN to hybrids and G₀W₀, it took 0.45 eV off the gap in the median, and up to 1.7. Here k is in the reciprocal axes of the conventional cell."]}, "run_times": {"this_calculation": ["ABINIT, r²SCAN single point, 2 runs (20 atoms, 16 k-points, spin-polarised, light settings): 7.9 to 8.2 min each on 16 vCPUs.", "The learned potential PET-OMat, finite-difference Hessian to precondition DFT's relaxation, 3 runs (20 atoms): 8 to 13 s each on 4 vCPUs (AMD EPYC), summing to 30 s.", "ABINIT, r²SCAN relaxation, 3 runs (20 atoms): from 17 min (16 k-points, 5 steps) to 40 min (49 k-points, 3 steps) on 16 vCPUs (AMD EPYC), summing to 80 min.", "ABINIT, r²SCAN single point with band energies (20 atoms, 25 k-points, bands at 96 k-points): 16 min on 16 vCPUs (Intel Xeon).", "Together these used 30 vCPU-hours."]}}